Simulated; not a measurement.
{"formula": "LaMgTl", "space_group": "P-62m", "property": "orbital make-up of the electronic states", "method": {"name": "r²SCAN, with Löwdin's projections of the states", "program": "our DFT code", "known_error": "In our tests on 61 crystals, our DFT code and VASP agreed within 0.05 eV on a centre and 1 point on a share nine times in ten, but another choice of orbitals often changes a share by 10 to 60% of itself, and typically moves a centre by 0.1 eV, or by 0.3 for an early metal's d and 0.7 for a metal's p."}, "notes": ["Our DFT code projects the states on free atoms' orbitals, made orthogonal by Löwdin's method, and our own script averages over energy, so counts and shares are approximate.", "A shell's centre is the mean energy of the middle 80% of its filled states, over all its element's atoms, and its marks are the means around their 10% and 90% points. Its count includes its share of the bonds, so a formally empty shell has one too.", "Energies are from the Fermi level, and states are counted down to −12 eV, or −17 for La 5d, Tl 6s and Tl 6p. A shell may have gaps between its marks, so its centre is a mean and needn't be a level. Weight in a distant band can pull a mark far out, and the centre too.", "Densities of states are of both spins, and are converged to about 5%, except beside narrow peaks and in dips. Those at the Fermi level are averaged over about 0.1 eV, so beside a steep edge they take in its tail.", "The rest of the states lies in shells that aren't named, such as most elements' outer s, or in no orbital, as between the atoms. Most metals' empty p shells aren't projected on, so their neighbours' counts and shares take in part of that weight.", "The d shell of La is wide enough to take in part of the neighbours' states, so its weight in the filled states and at the Fermi level can be too high.", "The f shell of La is empty in the free atom, so its count is mixed in from other states, and its weight in the filled states and at the Fermi level depends much on the projection.", "These states are calculated without spin–orbit coupling, which would split Tl 6p."], "caution": "The crystal's structure or ground state is in some doubt; see the notes after the results.", "values": {"filled_shells": {"La 5d": {"electrons_per_atom": 2.2, "centre_eV": -1.78, "lower_mark_eV": -6.0, "upper_mark_eV": -0.5}, "La 4f": {"electrons_per_atom": 0.1, "centre_eV": -1.12, "lower_mark_eV": -4.2, "upper_mark_eV": -0.4}, "Tl 6s": {"electrons_per_atom": 1.4, "centre_eV": -7.01, "lower_mark_eV": -7.8, "upper_mark_eV": -4.8}, "Tl 6p": {"electrons_per_atom": 2.9, "centre_eV": -1.65, "lower_mark_eV": -3.5, "upper_mark_eV": -0.6}}, "states_at_the_fermi_level_per_eV_per_atom": 0.081, "mean_states_per_eV_per_atom_in_ranges_from_the_fermi_level": {"−1.5 to 0 eV": 0.73, "−0.3 to 0 eV": 0.14, "0 to 0.3 eV": 0.38, "0 to 1.5 eV": 0.88}, "shares_at_the_fermi_level_percent": {"La 5d": 59, "Tl 6p": 24, "La 4f": 7, "the rest": 10}, "states_at_the_fermi_level_per_eV_per_atom_of_its_element": {"La 5d": 0.14, "La 4f": 0.016, "Tl 6s": 0.001, "Tl 6p": 0.059}}, "structure": {"cell": {"a": 7.854, "c": 4.826}, "sites": [["La", "3f", 0.4251, 0, 0], ["Mg", "3g", 0.7587, 0, 0.5], ["Tl", "1a", 0, 0, 0], ["Tl", "2d", "1/3", "2/3", 0.5]], "relaxed_in": "r²SCAN", "starting_structure": "a measured one from the Crystallography Open Database"}, "ground_state": {"method": "r²SCAN", "program": "our DFT code", "energy_above_hull_meV_per_atom": 0, "magnetic_order": "none"}, "notes_on_the_results": {"notes": ["Within 1.5 eV of the Fermi level the density of states, per eV and atom and averaged over about 0.1 eV, is highest (2.70) at the upper end of that range. Within 1.5 eV of the Fermi level it is lowest (0.063) at −0.05 eV.", "The remaining notes are on the crystal's structure and ground state.", "Learned potentials relaxed some other structures of this formula and put them higher, and DFT didn't calculate them, so one may still be lower.", "The ground state's bands, in r²SCAN, touch or overlap only slightly, and that functional can close a real gap.", "Spin–orbit coupling takes the ground state's density of states at the Fermi level from 0.08 to 0.11 per eV per atom."]}, "run_times": {"this_property": ["Our DFT code, r²SCAN single point with density of states (9 atoms, 200 k-points, 1,400-point k-mesh for the density of states): 25 s on 16 vCPUs (AMD EPYC)."]}}